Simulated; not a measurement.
{"formula": "C16H14N4O4", "space_group": "P-1", "property": "orbital make-up of the electronic states", "method": {"name": "r²SCAN+rVV10, with Löwdin's projections of the states", "program": "our DFT code", "known_error": "In our tests on 61 crystals, our DFT code and VASP agreed within 0.05 eV on a centre and 1 point on a share nine times in ten, but another choice of orbitals often changes a share by 10 to 60% of itself, and typically moves a centre by 0.1 eV, or by 0.3 for an early metal's d and 0.7 for a metal's p."}, "notes": ["Our DFT code projects the states on free atoms' orbitals, made orthogonal by Löwdin's method, and our own script averages over energy, so counts and shares are approximate.", "A shell's centre is the mean energy of the middle 80% of its filled states, over all its element's atoms, and its marks are the means around their 10% and 90% points. Its count includes its share of the bonds, so a formally empty shell has one too.", "Energies are from the valence-band top, and states are counted down to −12 eV. A shell may have gaps between its marks, so its centre is a mean and needn't be a level. Weight in a distant band can pull a mark far out, and the centre too.", "The shares of the highest filled and the lowest empty state are means over any states that are degenerate with them. Those within 0.3 eV can differ, since a flatter band nearby can outweigh that state.", "The rest of the states lies in shells that aren't named, such as most elements' outer s, or in no orbital, as between the atoms."], "caution": "Some of these results are doubtful; see the notes after them.", "structure": {"cell": {"a": 6.892, "b": 10.037, "c": 11.114, "alpha": 72.4, "beta": 83.26, "gamma": 69.48}, "sites": [["C", "2i", 0.1109, 0.3007, 0.4192], ["C", "2i", 0.1311, 0.1675, 0.4011], ["C", "2i", 0.1226, 0.657, 0.2408], ["C", "2i", 0.1344, 0.4181, 0.317], ["C", "2i", 0.1764, 0.1494, 0.2796], ["C", "2i", 0.1796, 0.3981, 0.1939], ["C", "2i", 0.1997, 0.2616, 0.1766], ["C", "2i", 0.2005, 0.525, 0.096], ["C", "2i", 0.2875, 0.0364, 0.8698], ["C", "2i", 0.2866, 0.763, 0.8703], ["C", "2i", 0.291, 0.6229, 0.8702], ["C", "2i", 0.3233, 0.8615, 0.7586], ["C", "2i", 0.3346, 0.5814, 0.757], ["C", "2i", 0.3647, 0.821, 0.6467], ["C", "2i", 0.3703, 0.6815, 0.6467], ["C", "2i", 0.3916, 0.3957, 0.6531], ["H", "2i", 0.0708, 0.3216, 0.5107], ["H", "2i", 0.1082, 0.078, 0.4781], ["H", "2i", 0.0995, 0.7629, 0.2571], ["H", "2i", 0.1344, 0.0372, 0.9095], ["H", "2i", 0.2302, 0.2398, 0.0852], ["H", "2i", 0.2513, 0.7921, 0.9578], ["H", "2i", 0.2832, 0.4173, 0.9602], ["H", "2i", 0.2971, 0.1471, 0.8489], ["H", "2i", 0.2786, 0.4644, 0.5786], ["H", "2i", 0.406, 0.9589, 0.9384], ["H", "2i", 0.3929, 0.2819, 0.6784], ["H", "2i", 0.3951, 0.8972, 0.5604], ["H", "2i", 0.4006, 0.6521, 0.5589], ["H", "2i", 0.4535, 0.6012, 0.3785], ["O", "2i", 0.1878, 0.9071, 0.3561], ["O", "2i", 0.2274, -0.0066, 0.1543], ["O", "2i", 0.3224, 0.9994, 0.7532], ["O", "2i", 0.3351, 0.4429, 0.7653], ["N", "2i", 0.1101, 0.5485, 0.34], ["N", "2i", 0.1649, 0.6528, 0.121], ["N", "2i", 0.1987, 0.0078, 0.2618], ["N", "2i", 0.2562, 0.5159, 0.9768]], "relaxed_in": "r²SCAN+rVV10", "starting_structure": "a measured one from the Crystallography Open Database"}, "values": {"filled_shells": {"C 2p": {"electrons_per_atom": 2.6, "centre_eV": -5.78, "lower_mark_eV": -9.9, "upper_mark_eV": -1.8}, "H 1s": {"electrons_per_atom": 0.6, "centre_eV": -6.24, "lower_mark_eV": -10.0, "upper_mark_eV": -3.5}, "O 2p": {"electrons_per_atom": 4.3, "centre_eV": -4.77, "lower_mark_eV": -9.0, "upper_mark_eV": -2.0}, "N 2p": {"electrons_per_atom": 3.1, "centre_eV": -5.53, "lower_mark_eV": -10.0, "upper_mark_eV": -1.2}}, "shares_within_0.3_eV_of_the_valence_band_top_percent": {"C 2p": 57, "O 2p": 26, "N 2p": 13, "H 1s": 3, "the rest": 1}, "shares_within_0.3_eV_of_the_conduction_band_bottom_percent": {"O 2p": 38, "C 2p": 35, "N 2p": 24, "the rest": 3}, "shares_of_the_highest_filled_state_percent": {"C 2p": 58, "O 2p": 24, "N 2p": 14, "H 1s": 3, "the rest": 1}, "shares_of_the_lowest_empty_state_percent": {"O 2p": 37, "C 2p": 36, "N 2p": 24, "the rest": 3}}, "ground_state": {"method": "r²SCAN+rVV10", "program": "our DFT code", "energy_above_hull_meV_per_atom": 324, "magnetic_order": "none"}, "notes_on_the_results": {"notes": ["What a shell has below the lowest energy that is counted, as in the 2s bands of N, O and F, is left out, so its count can be short. That limit may run through a band here, so the marks and centres of H 1s and N 2p may depend on it.", "The remaining notes are on the crystal's structure and ground state.", "Its volume ends 8% smaller than in the measured structure from which it began. The calculation leaves out thermal and zero-point expansion.", "In our tests on crystals of molecules, so narrow a gap in r²SCAN+rVV10 was typically 25 to 40% narrower than HSE06's, which may itself be too narrow."]}, "run_times": {"this_property": ["Our DFT code, r²SCAN+rVV10 single point with density of states (76 atoms, 36 k-points, 324-point k-mesh for the density of states): 4.1 min on 16 vCPUs (AMD EPYC)."]}}